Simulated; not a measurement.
{"formula": "La6Sb4O12Te3", "space_group": "Fd-3m", "property": "band gap under pressure", "method": {"name": "r²SCAN, from cells of slightly less and more volume with the shape and atoms relaxed, at 0 K", "program": "dft", "known_error": "In our tests of r²SCAN on nine mostly stiff crystals without moments, the gap's dE/d ln V was on average 1.0 eV from the measured one and its dE/dP 7 meV per GPa, though a soft crystal's error per GPa can be many times that."}, "notes": ["The slopes leave out spin–orbit coupling, which can change them."], "structure": {"origin_choice": 2, "cell": {"a": 15.726}, "sites": [["La", "48f", 0.3281, 0.125, 0.125], ["Sb", "32e", 0.2834, 0.2834, 0.2834], ["O", "96g", 0.0311, 0.0311, 0.8449], ["Te", "8a", 0.125, 0.125, 0.125], ["Te", "16d", 0.5, 0.5, 0.5]], "relaxed_in": "r²SCAN", "starting_structure": "a guess, made by putting other elements into another crystal's structure, and relaxing or resizing it with learned potentials"}, "values": {"gap_slope_with_pressure_meV_per_GPa": -50.3, "gap_slope_with_log_volume_eV": 4.25, "least_direct_gap_slope_with_log_volume_eV": 4.25, "hydrostatic_bulk_modulus_GPa": 84.6}, "ground_state": {"method": "r²SCAN", "program": "dft", "energy_above_hull_meV_per_atom": 0, "band_gap_eV": 0.82, "band_gap_with_spin_orbit_eV": 0.79, "magnetic_order": "none"}, "notes_on_the_results": {"notes": ["With 2% less and more volume (steps of 0.02 in ln V), and the shape and atoms relaxed, the pressure changes by +1.77 and −1.62 GPa, which is a bulk modulus of 84.6 GPa.", "The r²SCAN gap changes by −85 meV when squeezed and by +85 meV when stretched, so dE/d ln V is 4.25 eV and dE/dP is −50.3 meV per GPa.", "The gap stays direct, so the least direct gap has nearly the same slope.", "The remaining notes are on the crystal's structure and ground state.", "At its size, the gap in r²SCAN is typically 20 to 40% too narrow, by our tests, and can be under half the real one."]}, "run_times": {"this_property": ["r²SCAN relaxation in a fixed cell, 3 runs (50 atoms, 4×4×4 k-mesh, 5 steps): 40 to 49 s each on 16 vCPUs (AMD EPYC), summing to 2.1 min.", "r²SCAN single point with band energies, 3 runs (50 atoms, 3×3×3 k-mesh, bands at 16 k-points): 25 to 27 s each on 16 vCPUs (AMD EPYC), summing to 78 s.", "Together these used 55 vCPU-minutes."]}}